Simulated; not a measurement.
{"formula": "LiZrNiAl", "space_group": "F-43m", "property": "relaxed structure and formation energy", "method": {"name": "r²SCAN", "program": "dft", "known_error": "On alloys and other crystals with few anions or none in our tests, it missed measured formation enthalpies by 0.05 eV per atom and volumes by 1.5% on average. Its competing phases and elements may have used any of our builds. Put on one zero, their energies agreed within 0.13 meV per atom in nine of ten, but about one magnetic run in fifty ended in another state."}, "notes": ["A learned potential took the relaxation's first steps, and DFT finished it. No distortion of lower symmetry was looked for, except any that an order of spins or orbitals brings, so the crystal may be unstable against one.", "The hull is built from a list of measured and predicted phases of these elements, in the same method. Most of those were relaxed by a learned potential and then loosely by DFT, which in a few left the potential's cell as it was.", "In our tests the cohesive energies of 22 transition metals missed by 0.4 eV per atom on average, and a compound carries its elements' errors in proportion.", "Our list of phases has no other structure of this formula, so none was compared.", "In an intermetallic compound, boride, carbide or silicide of a transition metal, the gap in r²SCAN can be too wide as well as too narrow."], "values": {"formation_energy_eV_per_atom": -0.522, "energy_above_hull_meV_per_atom": 0, "cohesive_energy_eV_per_atom": 4.4, "band_gap_eV": 0.88, "gap_is_direct": false, "least_direct_gap_eV": 1.1, "density_g_per_cm3": 5.31, "volume_Å3_per_atom": 14.38, "magnetic_order": "none", "dimensions_of_bonding": 3, "is_polar": false, "nearest_neighbours_Å": {"Li–Al": 2.65, "Li–Zr": 2.65, "Zr–Ni": 2.65}, "neighbours": {"Li": "4 Zr at 2.65 Å, 4 Al at 2.65 Å and 6 Ni at 3.06 Å", "Zr": "4 Li at 2.65 Å, 4 Ni at 2.65 Å and 6 Al at 3.06 Å", "Ni": "4 Zr at 2.65 Å, 4 Al at 2.65 Å and 6 Li at 3.06 Å", "Al": "4 Li at 2.65 Å, 4 Ni at 2.65 Å and 6 Zr at 3.06 Å"}, "lowest_mixture_of_other_formulas": [{"formula": "ZrNiAl", "space_group": "P-62m", "share_of_atoms": 0.75, "formation_energy_eV_per_atom": -0.677, "structure_is_from": "the Materials Project"}, {"formula": "Li", "share_of_atoms": 0.25}], "energy_above_that_mixture_meV_per_atom": -14}, "structure": {"cell": {"a": 6.128}, "sites": [["Li", "4a", 0, 0, 0], ["Zr", "4c", 0.25, 0.25, 0.25], ["Ni", "4b", 0.5, 0.5, 0.5], ["Al", "4d", 0.75, 0.75, 0.75]], "relaxed_in": "r²SCAN", "before_relaxation": {"source": "a calculated one from the Alexandria database", "space_group": "F-43m", "cell": {"a": 6.17}, "sites": [["Li", "4a", 0, 0, 0], ["Zr", "4c", 0.25, 0.25, 0.25], ["Ni", "4b", 0.5, 0.5, 0.5], ["Al", "4d", 0.75, 0.75, 0.75]]}}, "notes_on_the_results": {"notes": ["The formation energy is relative to bcc Li, ω-Zr (lower in r²SCAN than its usual form), ferromagnetic fcc Ni and fcc Al.", "No moments survive from a start with parallel spins.", "The band gap is indirect, from W to X. The least direct gap lies at X."]}, "run_times": {"relaxation_and_ground_state": ["The learned potential PET-OMat, first guess at the structure, which DFT may not use (4 atoms): 10 s on 4 vCPUs (AMD EPYC).", "r²SCAN single point, 3 runs (4 atoms): from 5 s (864 k-points) to 13 s (6×6×6 k-mesh, spin-polarised) on 4 vCPUs, summing to 23 s.", "r²SCAN relaxation (4 atoms, 7×7×7 k-mesh, 4 steps): 6 s on 4 vCPUs (AMD EPYC).", "r²SCAN single point with band energies, 3 runs (4 atoms, 7×7×7 k-mesh): from 3 s (bands at 19 k-points) to 7 s (bands at 85 k-points) on 4 vCPUs (Intel Xeon), summing to 14 s.", "Together these used 3.5 vCPU-minutes."]}}